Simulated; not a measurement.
{"formula": "C13H19N3O5", "space_group": "P2_1", "property": "Bader charges", "method": {"name": "r²SCAN+rVV10, with Bader's analysis of the density", "program": "our DFT code", "known_error": "In our tests on over 100 crystals, our DFT code's and VASP's mean charges of an element differed by 0.01 e in the median, and by about 0.3 e at most, in perchlorates, where our DFT code's match a calculation with all the electrons."}, "notes": ["Sites are numbered by element in the order of the structure's list, and are given only where an element's atoms differ by 0.05 e or more.", "A Bader charge is not an oxidation state: in a salt it's usually smaller, and in an alloy it also counts how the atoms share the space.", "Our own script averages the atoms' charges, and gives any maximum of the density on a bond between two like atoms of a non-metal or metalloid to those atoms.", "The remaining notes are on the crystal's structure and ground state.", "In a crystal of molecules, the gap in r²SCAN+rVV10 was typically 35 to 45% narrower than by G₀W₀ in our tests."], "structure": {"cell": {"a": 5.677, "b": 7.917, "c": 14.778, "beta": 94.55}, "sites": [["C", "2a", -0.0014, -0.0058, 0.1445], ["C", "2a", -0.0064, 0.0125, 0.0511], ["C", "2a", 0.0042, 0.9003, 0.7554], ["C", "2a", 0.0827, 0.0172, 0.8351], ["C", "2a", 0.1654, 0.5, 0.3113], ["C", "2a", 0.1858, 0.9107, 0.1939], ["C", "2a", 0.1783, 0.9433, 1.0053], ["C", "2a", 0.1999, 0.7068, 0.6568], ["C", "2a", 0.2298, 0.9369, 0.9118], ["C", "2a", 0.3718, 0.8422, 0.1508], ["C", "2a", 0.3646, 0.858, 0.0567], ["C", "2a", 0.4339, 0.6654, 0.6189], ["C", "2a", 0.439, 0.8491, 0.9103], ["H", "2a", 0.0772, 0.5696, 0.1395], ["H", "2a", 0.0924, 0.2922, 0.2202], ["H", "2a", 0.0923, 0.9543, 0.5439], ["H", "2a", 0.1522, 0.5778, -0.0143], ["H", "2a", 0.1457, 0.5446, 0.82], ["H", "2a", 0.0849, 0.968, 0.4404], ["H", "2a", 0.1812, 0.8971, 0.2667], ["H", "2a", 0.1745, 0.1252, 0.8072], ["H", "2a", 0.178, 0.1848, 0.6198], ["H", "2a", 0.2885, 0.5961, 0.4888], ["H", "2a", 0.3377, 0.4334, 0.5644], ["H", "2a", 0.3624, 0.9069, 0.7199], ["H", "2a", 0.3354, 0.232, 0.9878], ["H", "2a", 0.4487, 0.1702, 0.6486], ["H", "2a", 0.4482, 0.1056, 0.3285], ["H", "2a", 0.4589, 0.3169, 0.1458], ["H", "2a", 0.5139, 0.7761, 0.189], ["H", "2a", 0.4368, 0.0191, 0.4823], ["H", "2a", 0.4802, 0.28, 0.4024], ["O", "2a", 0.0193, 0.6226, 0.6383], ["O", "2a", 0.0879, 0.56, 0.3822], ["O", "2a", 0.1705, 0.9111, 0.4919], ["O", "2a", 0.3285, 0.2433, 0.6172], ["O", "2a", 0.372, 0.5206, 0.2889], ["N", "2a", 0.209, 0.8388, 0.7131], ["N", "2a", 0.3997, 0.5488, 0.5416], ["N", "2a", 0.4826, 0.3009, 0.0035]], "relaxed_in": "r²SCAN+rVV10", "starting_structure": "a measured one from the Crystallography Open Database"}, "values": {"mean_charges_e": {"C": 0.35, "H": 0.3, "O": -1.27, "N": -1.29}, "charges_of_unlike_sites_e": {"C1": -0.05, "C2": -0.06, "C3": 0.38, "C4": 0.03, "C5": 1.74, "C6": -0.05, "C7": -0.06, "C8": 1.56, "C9": -0.01, "C10": -0.02, "C11": 0.4, "C12": 0.31, "C13": 0.38, "H1": 0.05, "H2": 0.07, "H3": 0.62, "H4": 0.06, "H5": 0.04, "H6": 0.63, "H7": 0.05, "H8": 0.02, "H9": 0.63, "H10": 0.51, "H11": 0.53, "H12": 0.51, "H13": 0.47, "H14": 0.63, "H15": 0.09, "H16": 0.09, "H17": 0.06, "H18": 0.52, "H19": 0.08, "N1": -1.34, "N2": -1.19, "N3": -1.34}, "mean_basin_volumes_Å3": {"C": 9.1, "H": 4.4, "O": 17.7, "N": 12.9}}, "ground_state": {"method": "r²SCAN+rVV10", "program": "our DFT code", "energy_above_hull_meV_per_atom": 123, "magnetic_order": "none"}, "notes_on_the_results": {"notes": ["The remaining notes are on the crystal's structure and ground state.", "Its volume ends 7% smaller than in the measured structure from which it began. The calculation leaves out thermal and zero-point expansion."]}, "run_times": {"this_property": ["Our DFT code, r²SCAN+rVV10 single point with Bader charges (80 atoms, 60 k-points): 65 s on 16 vCPUs (AMD EPYC)."]}}